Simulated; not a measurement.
{"material": "amorphous SiO₂/largely crystalline HfO₂ with an oxide layer of 75% Te and 25% La", "family": "dipole layers between amorphous silica and largely crystalline hafnia", "design": {"dopant": "Te", "codopant": "La", "share": 25}, "added_cations_1e14_per_cm2": {"La": 1.81, "Te": 5.44}, "method": "Learned potentials made this structure. NEP89 quenched the two films, and PET-MAD relaxed them, and then, with every mass set to 25 u, melted the middle of the stack at 5000 K, held it at 3200 K for 4.5 ps, cooled it to 1400 K in 9 ps and then to 100 K, and relaxed it. r²SCAN at 500 eV (PAW, Γ point, dipole correction) then relaxed it for up to 12 steps, towards 0.12 eV/Å. Atoms tagged 0 stayed where the potentials put them, and those tagged 2 moved as one body. The undoped stacks' and crystalline oxides' values were calculated beforehand in the DFT code, with the same PAW files. A threshold shift is the vacuum step of a blank, which is the same stack with a layer of HfO₂, less this stack's.", "check_against_measurements": "This method missed its check: for six elements, differences between mean shifts were 0.32 V off, where 0.25 was allowed and predicting no change gives 0.44. That supports a large change's direction, and not its size. The other quantities are unchecked. No measured shift was compared for Te.", "limits": "There is no silicon channel, gate metal or fixed charge, and the layer was put at the interface by hand. The potentials have no explicit long-range electrostatics. PET-MAD's energies favour large dipoles more than r²SCAN's do, so it probably exaggerates differences between layers. The slab's free faces can set its gap. The melt's height is fixed by an assumed volume for each oxide, which the added thickness mostly repeats.", "note": "This is one small glass. Its step scatters from glass to glass by 0.6 to 1.2 V, depending on the layer, so only the mean of many is a prediction. A state's shares are as the DFT code divides it among the atoms, and another division would give other shares.", "zero_of_the_shifts": "The blank only adds HfO₂ to HfO₂, which should shift nothing, yet its vacuum step lies 0.26 ± 0.05 V from that of the stack with no layer, for an unknown cause. So the zero of these shifts is unsure by about that much, and those from the blank were mostly more negative than the measured ones.", "threshold_shift_of_all_cells_V": {"mean": -0.716, "standard_error": 0.081, "cells": 128, "mean_from_the_stack_with_no_layer": -0.451}, "r2SCAN": {"vacuum_step_hafnia_less_silica_eV": -1.912, "slab_gap_eV": 3.291, "highest_filled_state_shares": {"O": 0.94, "Si": 0.04, "Hf": 0.0, "Te": 0.01, "La": 0.01}, "lowest_empty_state_shares": {"O": 0.46, "Si": 0.0, "Hf": 0.04, "Te": 0.48, "La": 0.01}, "threshold_shift_V": 0.21, "largest_force_left_eV_per_angstrom": 0.089, "dopants": {"La": {"effective_coordination_number": 4.91, "oxygen_bond_angstrom": 2.373, "share_of_its_oxygens_on_Si": 0.45, "share_of_its_oxygens_on_Hf": 0.36}, "Te": {"effective_coordination_number": 3.21, "oxygen_bond_angstrom": 1.91, "share_of_its_oxygens_on_Si": 0.29, "share_of_its_oxygens_on_Hf": 0.35}}, "Si_O_Si_bridges": 43, "oxygens_on_one_Si": 10, "O_O_bonds": 0}, "structure_from_the_learned_potentials": {"cell_angstrom": [10.5, 10.5, 30.0], "elements": "O O O O O Si Si Si Si O Si Si O O O O O O O O Si Si O O Si Si O O O O Si O O Si Si O O Si O O Si Si Si Si O Si O O O O O O Si Si O O O Si O O O O O Si O O O O O Si O O Hf O Hf Hf Hf Hf O O O O O O O O O O O Hf O O O O O O O O O O O O O O Hf Hf Hf O O O O O Hf Hf Hf O O O O O Hf Hf Hf Hf Hf Hf O Hf O Hf Hf O O O O O Hf Hf O O Hf O O O O O Te O O Te Te La O O O O La Te O O Te O O O Te O O", "tags": "01101001111001001110010101100011110000111111101110000111000000000011100122111121112121122122212112121221121221212121121212212222112211112122211211111111111111111111111", "positions_angstrom": [[1.5, 6.109, 8.672], [10.034, 2.028, 11.952], [1.412, 9.738, 12.076], [9.453, 1.032, 5.346], [9.392, 9.795, 11.839], [4.208, 8.184, 6.351], [9.647, 2.476, 6.14], [9.531, 6.273, 11.698], [0.23, 8.89, 11.482], [3.78, 9.226, 10.586], [7.424, 4.036, 9.612], [3.072, 6.487, 8.539], [7.533, 4.379, 8.042], [9.889, 4.793, 12.291], [8.498, 3.562, 5.727], [2.8, 2.696, 7.665], [2.269, 1.471, 9.984], [1.059, 3.653, 10.673], [5.678, 7.533, 11.343], [9.347, 2.106, 7.704], [7.524, 4.675, 6.456], [10.073, 3.518, 11.28], [7.769, 8.031, 7.784], [3.723, 3.637, 10.669], [6.704, 9.218, 7.814], [0.203, 7.04, 9.05], [6.774, 5.368, 10.241], [3.265, 4.152, 5.58], [8.193, 6.123, 6.071], [9.105, 8.671, 5.544], [2.37, 2.744, 10.984], [5.459, 2.725, 12.633], [9.127, 0.73, 9.832], [6.228, 1.914, 11.429], [9.963, 10.041, 5.857], [0.976, 9.902, 5.338], [5.645, 8.907, 6.629], [2.952, 1.328, 8.529], [5.346, 0.595, 11.178], [6.772, 8.039, 15.601], [6.554, 6.213, 11.596], [4.056, 7.727, 11.205], [9.048, 0.819, 11.444], [6.302, 9.667, 15.616], [9.714, 6.223, 10.062], [2.338, 2.895, 6.108], [7.618, 1.329, 11.989], [3.568, 6.663, 10.077], [5.806, 5.293, 12.704], [3.351, 7.867, 7.704], [0.69, 3.065, 5.976], [9.98, 10.101, 7.479], [4.397, 5.188, 6.219], [4.888, 10.193, 9.927], [5.968, 9.215, 9.246], [8.019, 6.642, 12.131], [5.934, 4.643, 6.016], [2.359, 10.478, 5.953], [3.961, 5.355, 7.787], [3.424, 9.337, 5.531], [2.252, 0.192, 7.585], [2.692, 1.472, 5.358], [4.458, 0.77, 8.793], [8.807, 7.499, 6.677], [10.143, 7.243, 7.541], [4.354, 6.725, 5.604], [0.444, 8.435, 9.89], [8.878, 3.639, 10.202], [6.477, 2.783, 10.073], [9.003, 0.622, 8.261], [7.481, 0.161, 7.831], [3.405, 7.657, 12.655], [3.978, 4.968, 24.234], [5.128, 3.217, 24.658], [8.102, 8.447, 20.596], [5.54, 3.101, 19.229], [0.574, 6.582, 19.175], [0.496, 10.333, 19.229], [10.378, 3.226, 24.662], [4.14, 10.184, 20.814], [1.592, 6.7, 20.996], [1.629, 3.212, 20.964], [2.686, 3.224, 24.609], [5.062, 6.648, 17.218], [5.449, 4.968, 22.844], [9.715, 4.892, 18.839], [1.793, 4.975, 19.065], [5.448, 8.47, 22.842], [10.375, 10.225, 24.657], [5.612, 10.174, 19.176], [7.933, 10.224, 24.608], [7.975, 8.474, 22.65], [5.449, 1.471, 22.84], [7.609, 10.459, 15.116], [2.684, 10.221, 24.605], [6.862, 5.248, 15.67], [9.431, 3.255, 20.717], [2.728, 1.476, 22.65], [0.195, 7.004, 17.183], [2.726, 8.475, 22.645], [1.451, 8.488, 19.105], [5.126, 10.22, 24.655], [5.123, 6.718, 24.657], [1.74, 8.885, 15.595], [5.48, 6.822, 19.217], [1.314, 10.226, 23.132], [3.075, 1.411, 20.571], [7.977, 4.972, 22.653], [10.374, 6.722, 24.658], [9.731, 1.535, 18.928], [7.932, 6.727, 24.608], [6.932, 8.392, 19.024], [6.567, 3.22, 23.133], [8.313, 1.494, 20.498], [1.317, 3.227, 23.134], [9.367, 10.042, 20.408], [6.866, 6.614, 20.949], [7.978, 1.476, 22.652], [6.864, 10.25, 20.941], [7.936, 3.224, 24.609], [3.12, 4.941, 20.593], [3.976, 8.469, 24.231], [9.226, 8.473, 24.236], [8.299, 4.957, 20.5], [6.563, 6.72, 23.133], [9.23, 4.972, 24.237], [2.682, 6.725, 24.601], [3.982, 1.47, 24.233], [4.357, 8.541, 18.983], [0.51, 3.204, 19.223], [6.565, 10.221, 23.132], [0.198, 8.475, 22.846], [4.164, 3.132, 20.8], [6.905, 3.32, 20.862], [2.632, 2.464, 12.58], [5.262, 3.169, 17.168], [9.23, 1.475, 24.237], [2.971, 8.506, 20.546], [0.2, 1.479, 22.846], [2.727, 4.97, 22.648], [1.312, 6.724, 23.129], [9.386, 6.89, 20.308], [4.959, 9.805, 14.764], [0.198, 4.974, 22.844], [4.24, 3.954, 14.757], [7.142, 5.07, 18.688], [8.293, 5.204, 17.09], [4.102, 6.787, 20.759], [7.055, 1.517, 18.962], [1.254, 2.708, 15.442], [4.794, 2.35, 15.574], [8.485, 1.113, 16.792], [0.118, 1.262, 15.409], [6.092, 10.23, 17.158], [10.086, 9.729, 17.428], [1.736, 1.424, 19.036], [2.951, 9.705, 13.645], [10.5, 8.483, 16.009], [4.478, 1.385, 19.019], [1.584, 10.24, 21.01], [4.121, 4.136, 12.595], [10.48, 7.452, 12.263], [0.888, 3.277, 17.174], [8.457, 3.433, 16.686], [5.532, 6.586, 15.441], [4.654, 4.935, 19.222], [2.954, 1.677, 15.776]]}, "structure_after_r2SCAN": {"cell_angstrom": [10.5, 10.5, 30.0], "elements": "O O O O O Si Si Si Si O Si Si O O O O O O O O Si Si O O Si Si O O O O Si O O Si Si O O Si O O Si Si Si Si O Si O O O O O O Si Si O O O Si O O O O O Si O O O O O Si O O Hf O Hf Hf Hf Hf O O O O O O O O O O O Hf O O O O O O O O O O O O O O Hf Hf Hf O O O O O Hf Hf Hf O O O O O Hf Hf Hf Hf Hf Hf O Hf O Hf Hf O O O O O Hf Hf O O Hf O O O O O Te O O Te Te La O O O O La Te O O Te O O O Te O O", "tags": "01101001111001001110010101100011110000111111101110000111000000000011100122111121112121122122212112121221121221212121121212212222112211112122211211111111111111111111111", "positions_angstrom": [[1.5, 6.109, 8.672], [10.128, 2.016, 11.91], [1.558, 9.643, 12.132], [9.453, 1.032, 5.346], [9.537, 9.779, 11.848], [4.208, 8.184, 6.351], [9.647, 2.476, 6.14], [9.593, 6.268, 11.699], [0.356, 8.849, 11.51], [3.858, 9.209, 10.64], [7.558, 3.985, 9.592], [3.072, 6.487, 8.539], [7.533, 4.379, 8.042], [9.909, 4.765, 12.267], [8.498, 3.562, 5.727], [2.8, 2.696, 7.665], [2.292, 1.484, 9.992], [1.196, 3.695, 10.744], [5.781, 7.475, 11.23], [9.347, 2.106, 7.704], [7.524, 4.675, 6.456], [10.177, 3.509, 11.247], [7.769, 8.031, 7.784], [3.855, 3.614, 10.664], [6.704, 9.218, 7.814], [0.22, 7.054, 9.047], [6.942, 5.294, 10.281], [3.265, 4.152, 5.58], [8.193, 6.123, 6.071], [9.105, 8.671, 5.544], [2.492, 2.745, 10.99], [5.61, 2.734, 12.583], [9.146, 0.693, 9.832], [6.355, 1.875, 11.401], [9.963, 10.041, 5.857], [0.976, 9.902, 5.338], [5.645, 8.907, 6.629], [2.952, 1.328, 8.529], [5.417, 0.594, 11.16], [7.139, 7.824, 15.423], [6.67, 6.194, 11.575], [4.159, 7.677, 11.175], [9.149, 0.783, 11.442], [6.726, 9.46, 15.376], [9.732, 6.242, 10.065], [2.338, 2.895, 6.108], [7.715, 1.268, 12.014], [3.59, 6.648, 10.066], [5.913, 5.276, 12.678], [3.351, 7.867, 7.704], [0.69, 3.065, 5.976], [9.98, 10.101, 7.479], [4.397, 5.188, 6.219], [4.914, 10.196, 9.923], [5.975, 9.209, 9.242], [8.098, 6.666, 12.17], [5.934, 4.643, 6.016], [2.359, 10.478, 5.953], [3.961, 5.355, 7.787], [3.424, 9.337, 5.531], [2.252, 0.192, 7.585], [2.692, 1.472, 5.358], [4.458, 0.77, 8.793], [8.807, 7.499, 6.677], [10.143, 7.243, 7.541], [4.354, 6.725, 5.604], [0.522, 8.425, 9.903], [9.048, 3.612, 10.101], [6.64, 2.711, 10.042], [9.003, 0.622, 8.261], [7.481, 0.161, 7.831], [3.593, 7.56, 12.654], [4.511, 4.688, 23.965], [5.661, 2.937, 24.39], [8.61, 8.173, 20.323], [6.027, 2.815, 18.993], [1.062, 6.298, 18.898], [0.989, 10.055, 18.947], [10.911, 2.946, 24.394], [4.637, 9.906, 20.567], [2.099, 6.415, 20.723], [2.139, 2.936, 20.702], [3.219, 2.944, 24.341], [5.427, 6.367, 17.024], [5.982, 4.688, 22.576], [10.194, 4.616, 18.584], [2.286, 4.696, 18.792], [5.98, 8.19, 22.573], [10.908, 9.945, 24.389], [6.106, 9.899, 18.926], [8.466, 9.944, 24.339], [8.508, 8.193, 22.382], [5.982, 1.191, 22.571], [8.044, 10.22, 14.85], [3.216, 9.941, 24.336], [7.241, 5.095, 15.448], [9.936, 2.983, 20.465], [3.26, 1.196, 22.381], [0.608, 6.74, 16.94], [3.258, 8.195, 22.377], [1.938, 8.209, 18.835], [5.658, 9.94, 24.386], [5.656, 6.438, 24.388], [2.144, 8.636, 15.438], [5.978, 6.545, 18.983], [1.846, 9.946, 22.863], [3.566, 1.13, 20.3], [8.509, 4.692, 22.384], [10.907, 6.442, 24.39], [10.219, 1.261, 18.669], [8.464, 6.446, 24.339], [7.435, 8.11, 18.756], [7.1, 2.94, 22.864], [8.821, 1.221, 20.228], [1.85, 2.946, 22.865], [9.872, 9.764, 20.135], [7.38, 6.347, 20.698], [8.511, 1.196, 22.383], [7.374, 9.97, 20.678], [8.468, 2.944, 24.341], [3.613, 4.666, 20.322], [4.509, 8.189, 23.962], [9.759, 8.193, 23.967], [8.805, 4.69, 20.223], [7.096, 6.44, 22.865], [9.762, 4.692, 23.968], [3.215, 6.445, 24.332], [4.514, 1.19, 23.965], [4.858, 8.277, 18.732], [0.993, 2.93, 18.968], [7.097, 9.941, 22.864], [0.73, 8.195, 22.577], [4.665, 2.846, 20.55], [7.413, 3.059, 20.6], [2.798, 2.415, 12.569], [5.684, 2.899, 16.946], [9.763, 1.195, 23.968], [3.464, 8.23, 20.269], [0.732, 1.199, 22.578], [3.26, 4.69, 22.379], [1.845, 6.444, 22.861], [9.892, 6.624, 20.043], [5.36, 9.645, 14.576], [0.73, 4.694, 22.575], [4.496, 3.844, 14.694], [7.631, 4.854, 18.412], [8.717, 4.95, 16.778], [4.604, 6.52, 20.509], [7.553, 1.262, 18.711], [1.669, 2.508, 15.184], [5.195, 2.212, 15.314], [8.945, 0.867, 16.512], [0.619, 1.012, 15.144], [6.591, 10.017, 16.925], [10.51, 9.457, 17.173], [2.225, 1.147, 18.762], [3.254, 9.66, 13.557], [10.909, 8.208, 15.77], [4.969, 1.1, 18.772], [2.082, 9.97, 20.735], [4.249, 4.129, 12.58], [10.588, 7.403, 12.275], [1.289, 3.008, 16.922], [8.822, 3.187, 16.383], [5.877, 6.413, 15.254], [5.161, 4.656, 19.0], [3.378, 1.49, 15.501]]}, "run_times": ["melt and quench of 2 cells with the learned potential PET-MAD, 64 runs (167 atoms): 2,096 to 5,328 s each on 4 vCPUs (AMD EPYC, Intel Xeon).", "r²SCAN relaxation, 128 runs (167 atoms): 142 to 1,165 s each on 16 vCPUs (AMD EPYC, Intel Xeon).", "HSE06 single point, 4 runs (167 atoms): 651 to 1,505 s each on 16 vCPUs (AMD EPYC, Intel Xeon)."]}